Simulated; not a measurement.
{"formula": "CaNi2Pt", "space_group": "R-3m", "property": "magnetic ground state among collinear orders", "method": {"name": "r²SCAN", "program": "dft", "known_error": "On metals of V to Ni other than oxides and halides in our tests, it told rightly whether a magnet has a net moment or is an antiferromagnet in 82 of 96, made strong magnets' net moments 14% too large on average, and gave moments to 13 of 22 that have no magnetic order. Its competing phases and elements may have used any of our builds. Put on one zero, their energies agreed within 0.13 meV per atom in nine of ten, but about one magnetic run in fifty ended in another state."}, "notes": ["The moments are spins alone, and a site's is that within a sphere whose radius is about 0.4 of its atom's shortest bond.", "A label such as Ca2 counts that element's sites, in the structure's order.", "The values with spin–orbit coupling rest on a further run, with no atom moved and the spins started along c. All the others leave it out.", "Moments that are too large can reverse the polarisation's sign, as they do in iron.", "In our tests r²SCAN made most magnetic metals' net moments too large, a few by over half. A weak moment can be several times too large, and even a large one may not be real."], "caution": "Some of these results are doubtful; see the notes after them.", "values": {"magnetic_order": "ferromagnetic", "kind_of_order_is_decided_in_this_method": false, "net_moment_μB_per_formula_unit": 1.0, "magnetisation_T": 0.19, "site_moments_μB": {"Ca2": -0.05, "Ni": 0.54, "Pt1": 0.07, "Pt2": 0.17}, "spin_polarisation_at_fermi_level_percent": -50, "with_spin_orbit": {"sizes_of_spin_moments_μB": {"Ni": 0.52, "Pt": 0.13}, "net_spin_moment_μB_per_formula_unit": 0.98}, "without_it_on_the_same_k_points": {"sizes_of_spin_moments_μB": {"Ni": 0.53, "Pt": 0.13}, "net_spin_moment_μB_per_formula_unit": 0.99}, "list_of_orders": [{"order": "parallel spins", "energy_meV_per_magnetic_atom": 0}, {"order": "spins opposed in none of the Ni–Ni pairs at 2.53 Å, none at 4.17 Å and all at 4.53 Å", "energy_meV_per_magnetic_atom": 1.2}, {"order": "spins opposed in none of the Ni–Ni pairs at 2.53 Å, all at 4.17 Å and none at 4.53 Å", "energy_meV_per_magnetic_atom": 9.7}, {"order": "spins opposed in none of the Ni–Ni pairs at 2.53 Å, all at 4.17 Å and all at 4.53 Å", "energy_meV_per_magnetic_atom": 10.5}]}, "structure": {"cell": {"a": 5.059, "c": 25.387}, "sites": [["Ca", "3a", 0, 0, 0], ["Ca", "6c", 0, 0, 0.1397], ["Ni", "18h", 0.1666, 0.8334, 0.2511], ["Pt", "3b", 0, 0, 0.5], ["Pt", "6c", 0, 0, 0.3319]], "relaxed_in": "r²SCAN", "starting_structure": "a calculated one from the Open Quantum Materials Database"}, "ground_state": {"method": "r²SCAN", "program": "dft", "energy_above_hull_meV_per_atom": 97}, "notes_on_the_results": {"notes": ["By their coarse meshes of k-points, the list's energies can be several meV off.", "The polarisation is averaged over about 0.1 eV, and is negative since it favours the minority spin.", "The magnetic order is undecided, since the lowest states are too close to rank with confidence. One of them has opposed spins and no net moment, and the values are for another.", "This is the lowest state found from 15 collinear starts. The list's distances and energies, per Ni, are from rougher runs with fewer k-points, on the structure relaxed from parallel spins. With the full k-points, and relaxed only where that promised a gain, the best other state lies 2.8 meV per Ni higher. The list leaves out further states, from +21 up."]}}